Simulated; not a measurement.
{"formula": "Rh3ZnIn2", "space_group": "P4/mmm", "property": "orbital make-up of the electronic states", "method": {"name": "r²SCAN, with Löwdin's projections of the states", "program": "our DFT code", "known_error": "In our tests on 61 crystals, our DFT code and VASP agreed within 0.05 eV on a centre and 1 point on a share nine times in ten, but another choice of orbitals often changes a share by 10 to 60% of itself, and typically moves a centre by 0.1 eV, or by 0.3 for an early metal's d and 0.7 for a metal's p."}, "notes": ["Our DFT code projects the states on free atoms' orbitals, made orthogonal by Löwdin's method, and our own script averages over energy, so counts and shares are approximate.", "A shell's centre is the mean energy of the middle 80% of its filled states, over all its element's atoms, and its marks are the means around their 10% and 90% points. Its count includes its share of the bonds, so a formally empty shell has one too.", "In our tests against measurement (in arXiv:1505.05245 and arXiv:2007.11150), r²SCAN put the d states of Zn and Cd 1.6 to 3.2 eV too high.", "Energies are from the Fermi level, and states are counted down to −12 eV, or −17 for Zn 3d, In 5s and In 5p. A shell may have gaps between its marks, so its centre is a mean and needn't be a level. Weight in a distant band can pull a mark far out, and the centre too.", "Densities of states are of both spins, and are converged to about 5%, except beside narrow peaks and in dips. Those at the Fermi level are averaged over about 0.1 eV, so beside a steep edge they take in its tail.", "The rest of the states lies in shells that aren't named, such as most elements' outer s, or in no orbital, as between the atoms. Most metals' empty p shells aren't projected on, so their neighbours' counts and shares take in part of that weight.", "These states are calculated without spin–orbit coupling, which would split In 5p."], "structure": {"cell": {"a": 3.139, "c": 9.356}, "sites": [["Rh", "1a", 0, 0, 0], ["Rh", "2g", 0, 0, 0.3466], ["Zn", "1d", 0.5, 0.5, 0.5], ["In", "2h", 0.5, 0.5, 0.1767]], "relaxed_in": "r²SCAN", "starting_structure": "a calculated one from the Alexandria database"}, "values": {"filled_shells": {"Rh 4d": {"electrons_per_atom": 8.6, "centre_eV": -2.28, "lower_mark_eV": -4.4, "upper_mark_eV": -0.9}, "Zn 3d": {"electrons_per_atom": 10.0, "centre_eV": -6.99, "lower_mark_eV": -7.3, "upper_mark_eV": -6.3}, "In 5s": {"electrons_per_atom": 1.0, "centre_eV": -6.85, "lower_mark_eV": -9.1, "upper_mark_eV": -4.0}, "In 5p": {"electrons_per_atom": 2.1, "centre_eV": -4.11, "lower_mark_eV": -7.7, "upper_mark_eV": -1.4}}, "states_at_the_fermi_level_per_eV_per_atom": 0.23, "mean_states_per_eV_per_atom_in_ranges_from_the_fermi_level": {"−1.5 to 0 eV": 0.93, "−0.3 to 0 eV": 0.29, "0 to 0.3 eV": 0.19, "0 to 1.5 eV": 0.37}, "shares_at_the_fermi_level_percent": {"Rh 4d": 74, "In 5p": 14, "In 5s": 2, "Zn 3d": 1, "the rest": 10}, "states_at_the_fermi_level_per_eV_per_atom_of_its_element": {"Rh 4d": 0.35, "Zn 3d": 0.01, "In 5s": 0.012, "In 5p": 0.097}}, "ground_state": {"method": "r²SCAN", "program": "our DFT code", "energy_above_hull_meV_per_atom": 0, "magnetic_order": "none"}, "notes_on_the_results": {"notes": ["Within 1.5 eV of the Fermi level the density of states, per eV and atom and averaged over about 0.1 eV, is highest (1.78) at −1.20 eV. It stays above half of that from −2.53 to −0.83 eV, which reaches beyond those 1.5 eV. Within 1.5 eV of the Fermi level it is lowest (0.19) at +0.15 eV."]}, "run_times": {"this_property": ["Our DFT code, r²SCAN single point with density of states (6 atoms, 484 k-points, 3,087-point k-mesh for the density of states): 29 s on 4 vCPUs (AMD EPYC)."]}}